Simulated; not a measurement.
{"formula": "Zr5Fe2Pt", "space_group": "I4/mcm", "property": "Bader charges", "method": {"name": "r²SCAN, with Bader's analysis of the density", "program": "our DFT code", "known_error": "In our tests on over 100 crystals, our DFT code's and VASP's mean charges of an element differed by 0.01 e in the median, and by about 0.3 e at most, in perchlorates, where our DFT code's match a calculation with all the electrons."}, "notes": ["Sites are numbered by element in the order of the structure's list, and are given only where an element's atoms differ by 0.05 e or more.", "A Bader charge is not an oxidation state: in a salt it's usually smaller, and in an alloy it also counts how the atoms share the space.", "Our own script averages the atoms' charges, and gives any maximum of the density on a bond between two like atoms of a non-metal or metalloid to those atoms.", "Electrons between the atoms, as in an electride, count as an atom's unless the density has a maximum there.", "The values leave out spin–orbit coupling.", "The remaining notes are on the crystal's structure and ground state.", "r²SCAN puts the magnetic metals Cr, Fe and Co too low in energy beside many of their compounds, so one that has been made can seem unstable, most of all where that element is among its competing phases.", "r²SCAN can give a metal moments that are too large, or that the real one lacks, and can choose the wrong order."], "structure": {"cell": {"a": 7.002, "c": 12.432}, "sites": [["Zr", "4c", 0, 0, 0], ["Zr", "16l", 0.1635, 0.6635, 0.1462], ["Fe", "8h", 0.3801, 0.8801, 0], ["Pt", "4a", 0, 0, 0.25]], "relaxed_in": "r²SCAN", "starting_structure": "a calculated one from the Alexandria database"}, "values": {"mean_charges_e": {"Zr": 1.16, "Fe": -1.6, "Pt": -2.6}, "charges_of_unlike_sites_e": {"Zr1": 1.12, "Zr2": 1.17}, "mean_basin_volumes_Å3": {"Zr": 16.5, "Fe": 20.1, "Pt": 29.7}}, "ground_state": {"method": "r²SCAN", "program": "our DFT code", "energy_above_hull_meV_per_atom": 106, "magnetic_order": "antiferromagnetic"}, "run_times": {"this_property": ["Our DFT code, r²SCAN single point with Bader charges (32 atoms, 144 k-points, spin-polarised): 1.9 min on 16 vCPUs (AMD EPYC)."]}}